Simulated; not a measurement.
{"subject": "A step of wet etching: the Ge–H bond of Ge(SiH₃)₃–H, attacked in water by F⁻ with NH₄⁺, with 3 further water molecules", "context": "The cluster is a free molecule that stands for one site of SiGe, with no lattice to hold it. The etchant is met in ammonium fluoride. Clusters and etchants are crossed systematically, so this needn't be a workable etch, and one step's rate isn't a film's etch rate.", "cluster_smiles": "[SiH3][Ge:1]([SiH3])([SiH3])[H:2]", "etchant_smiles": "[F-:3].[NH4+]", "numbered_atoms": "1 is the centre, 2 leaves it, and 3 or an atom like it attacks. Protons on N, O, S and halogens are free to move, so the names are of the starting forms.", "total_charge": 0, "method": {"search": "A learned potential (OrbMol-v2), with a correction for the solvent that we fitted to DFT, searched at random for the complexes, intermediates and saddles, with protons passing directly or by way of the other molecules. It kept only paths on which the named etchant breaks the named bond, though a water may bind the centre too, and which leave the cluster's other bonds whole. So an attack by another of the molecules, on another bond or on a capping group may be faster. Most of that search ran on a quicker network that we taught to copy the potential, which then refined the lowest. All structures are closed shells, so no path by way of radicals, or of the solid's own electrons and holes, was searched.", "structures_and_vibrations": "B3LYP-D4 in PySCF, in a C-PCM continuum of water with SMD's radii (but at least 2 Å for metals), then converged the lowest candidates, followed each saddle downhill to both its ends by relaxations in short steps, and gave the vibrations, by differences of its forces. Its basis is def2-SVP on H to F, and def2-TZVP on heavier atoms without the main groups' f functions, with diffuse functions on N, chalcogens and halogens. Every structure, vibration and energy here is from DFT or beyond. ", "energies": "Final energies are single points by PySCF, in the def2-TZVPD basis with density fitting, in SMD's continuum of water at 25 °C, with SMD18's radii for Br and I and at least 2 Å for each metal. Elements past Kr have def2's scalar-relativistic core potentials, and there is no other relativity, no spin–orbit coupling and no counterpoise correction. The second continuum is C-PCM, with 1.2 times the van der Waals radii (1.32 Å for H, and at least 2.4 Å for metals) and no surface tensions. The values in a vacuum are on the same structures. There most ions with two or more negative charges don't bind their last electrons, which only the basis holds in. CCSD(T) is a composite estimate of its basis limit in a vacuum, with ωB97M-V's solvation energy added: Hartree–Fock in quadruple zeta, MP2's correlation extrapolated from triple and quadruple zeta (both by PySCF), and Psi4's DLPNO-CCSD(T) less its local MP2 in triple zeta, with its normal cut-offs, but for a tight one on pairs and looser ones on triples. The bases are jun-cc-pV(n+d)Z for H, B to F and Al to Cl, cc-pwCVnZ for the d block, and aug-cc-pwCVnZ less its highest diffuse shell for the heavier p block, with core potentials from Cu on. The d block's outer cores and the heavier p block's d shells are correlated, and other cores are frozen. On 14 small reactions of ours, the local approximation was 0.014 eV (0.6% of their mean size) from canonical CCSD(T) on average, and at most 0.04 eV (3%), and bound every complex a little too weakly.", "charges_and_bond_orders": "Charges, Wiberg's bond orders (both in intrinsic atomic orbitals) and frontier levels are ωB97M-V's in SMD. Atoms are numbered by their lines in that point's own structure, and angles are in degrees.", "free_energies": "A free energy adds to each method's energy the zero-point and thermal terms of a rigid rotor and harmonic oscillator, with Grimme's free-rotor entropy for soft modes, at 1 mol/L. Each state is the lowest arrangement that was found for it, with no symmetry number or entropy of conformers, so values are for one bond. Changes of conformer and of hydrogen bonds, the moves of protons away from an intermediate's centre or within the reactants' and products' complexes, and a metal's uptake of water are all taken to be fast.", "barriers_and_rates": "The barrier is the largest rise in free energy along the path, from the separate reactants, their complex, or any intermediate that is reached before that rise's top. B3LYP-D4, with estimated thermal terms, judges which minima off the path are so reached. But where such a minimum seemed deep enough to raise the barrier, and its way in lay within about 30 kJ/mol of that top, ωB97M-V at 25 °C settles it for all methods. Every method's barrier is along the path that is lowest by ωB97M-V, which needn't be its own lowest. Rates are Eyring's, with no tunnelling or recrossing. The continuum is that of pure water at 25 °C at every temperature, which is a rough stand-in for a hot or concentrated bath, and its own entropy is counted in the energy. Bringing molecules together costs a gas's entropy here, so a barrier from the separate reactants probably grows too fast with temperature, by roughly 15 kJ/mol in 100 K, and these rates give no reliable activation energy."}, "known_errors": "These calculations missed their check against measurements, in every method. On 31 measured rates of molecules in water, ωB97M-V's barriers are 13 kJ/mol (17%) off on average, which is over a hundredfold in rate. It orders 49 of 53 clearly different pairs of molecules' rates rightly, but its differences are about as far off as the measured ones are large. Against 19 etch rates of Si, Ge and their compounds, each taken as one site's barrier, it's 27 kJ/mol (30%) off, and orders only 16 of 21 clear pairs rightly, so it doesn't predict selectivities. Its 22 activation energies are 30 kJ/mol (51%) too low on average. No molecule tested an oxidation, fluoride's attack on Si, or any bond of Si or Ge but Si–O, and nothing tested HfO₂, ZrO₂, a low-k film or any III–V compound but AlN. For bonds of Ge, ωB97M-V rightly makes SiGe slower than Si in TMAH, but with a barrier 40 kJ/mol (46%) too high. That of Ge in H₂O₂ is 57 (83%) too high, which wrongly makes it slower than Si there, though it really etches far faster. In our own tests, three new searches in place of the one, with an earlier and less thorough way of following them up, moved 102 barriers by 4 kJ/mol (6%) on average, 13 of them by over 10, and by at most 26. Converging and vibrating the structures again in a triple-zeta basis on every atom moved 21 smaller cases' barriers by 1.2 kJ/mol (1.4%) on average, and by at most 4. The forces leave out the grid's response. Adding it, on a finer grid, moved 34 structures' free energies by 0.3 kJ/mol on average (0.4% of a typical barrier), and by at most 3.", "separate_reactants": {"about": "The zero of every level is the cluster alone at 1 mol/L, and the etchant together with its waters at 1 mol/L, each in the continuum. That leaves out the coming together of F⁻ and NH₄⁺ from a dilute bath, whose free energy is −6 kJ/mol by ωB97M-V at 1 mol/L, from three waters round each. The etchant's waters are arranged as in a further search, for forms with fewer hydrogen bonds, whose softer vibrations lower the free energy. ", "cluster": {"centre": "Ge2", "centre's_charge": -0.13, "centre's_neighbours": [{"atoms": "Ge2–H8", "group": "H, which leaves", "length_ang": 1.547, "bond_order": 0.97, "charge": -0.05}, {"atoms": "Ge2–Si1", "group": "SiH₃", "length_ang": 2.391, "bond_order": 0.99, "charge": 0.45, "angle_from_the_leaving_atom": 108}, {"atoms": "Ge2–Si3", "group": "SiH₃", "length_ang": 2.391, "bond_order": 0.99, "charge": 0.45, "angle_from_the_leaving_atom": 109}, {"atoms": "Ge2–Si4", "group": "SiH₃", "length_ang": 2.391, "bond_order": 0.99, "charge": 0.45, "angle_from_the_leaving_atom": 108}], "highest_filled_eV": -9.609, "lowest_empty_eV": 1.008}, "etchant_with_its_waters": {"molecules": "F⁻ + NH₄⁺ + 3 H₂O", "highest_filled_eV": -11.274, "imaginary_modes_counted_as_real_per_cm": ["50i", "33i", "23i", "15i"]}}, "mechanism": "direct: no adduct of the new group was found to lie on the path", "lowest_path_found": [{"point": "the reactants' complex", "molecules": "GeSi₃H₁₀ + F⁻ + NH₄⁺ + 3 H₂O", "free_energy_at_25_C_kJ_per_mol": {"ωB97M-V": 39.7, "PBE0-D3(BJ)": 34.7, "r²SCAN-D4": 38.0, "LC-ωPBE-D3(BJ)": 37.8, "ωB97M-V in C-PCM": 45.3}, "energy_without_thermal_terms_by_ωB97M-V_kJ_per_mol": -27.8, "centre": "Ge2", "centre's_charge": -0.13, "centre's_neighbours": [{"atoms": "Ge2–H5", "group": "H, which leaves", "length_ang": 1.542, "bond_order": 0.96, "charge": -0.06}, {"atoms": "Ge2–Si1", "group": "SiH₃", "length_ang": 2.392, "bond_order": 0.99, "charge": 0.45, "angle_from_the_leaving_atom": 109}, {"atoms": "Ge2–Si3", "group": "SiH₃", "length_ang": 2.391, "bond_order": 0.99, "charge": 0.44, "angle_from_the_leaving_atom": 109}, {"atoms": "Ge2–Si4", "group": "SiH₃", "length_ang": 2.391, "bond_order": 0.99, "charge": 0.44, "angle_from_the_leaving_atom": 109}], "imaginary_modes_counted_as_real_per_cm": ["2i"]}, {"point": "saddle 1", "what": "Between the two ends of its descents, Ge2–F6 forms, Ge2–H5 breaks and H22 moves from N7 to H5.", "unstable_mode_per_cm": "460i", "that_mode_mostly_changes": ["N7–H22", "Ge2–H5", "H5–H22"], "free_energy_at_25_C_kJ_per_mol": {"ωB97M-V": 164.3, "PBE0-D3(BJ)": 158.1, "r²SCAN-D4": 148.7, "LC-ωPBE-D3(BJ)": 173.3, "ωB97M-V in C-PCM": 163.0}, "energy_without_thermal_terms_by_ωB97M-V_kJ_per_mol": 106.7, "centre": "Ge2", "centre's_charge": 0.21, "centre's_neighbours": [{"atoms": "Ge2–H5", "group": "H₂, which leaves", "length_ang": 2.007, "bond_order": 0.26, "charge": -0.2}, {"atoms": "Ge2–Si1", "group": "SiH₃", "length_ang": 2.394, "bond_order": 0.96, "charge": 0.47, "angle_from_the_leaving_atom": 86}, {"atoms": "Ge2–Si3", "group": "SiH₃", "length_ang": 2.395, "bond_order": 0.97, "charge": 0.46, "angle_from_the_leaving_atom": 84}, {"atoms": "Ge2–Si4", "group": "SiH₃", "length_ang": 2.394, "bond_order": 0.97, "charge": 0.46, "angle_from_the_leaving_atom": 91}, {"atoms": "Ge2–F6", "group": "F", "length_ang": 2.004, "bond_order": 0.36, "charge": -0.61, "hydrogen_bonds_accepted": 2, "angle_from_the_leaving_atom": 177}], "other_changing_bonds": [{"atoms": "H5–H22", "length_ang": 0.941, "bond_order": 0.55}, {"atoms": "N7–H22", "length_ang": 1.466, "bond_order": 0.31}], "other_imaginary_modes_counted_as_real_per_cm": ["24i"]}, {"point": "the products' complex", "molecules": "GeSi₃H₁₀OF⁻ + NH₄⁺ + H₂ + 2 H₂O", "free_energy_at_25_C_kJ_per_mol": {"ωB97M-V": 73.5, "PBE0-D3(BJ)": 87.2, "r²SCAN-D4": 74.0, "LC-ωPBE-D3(BJ)": 83.3, "ωB97M-V in C-PCM": 68.0}, "energy_without_thermal_terms_by_ωB97M-V_kJ_per_mol": 18.3, "centre": "Ge2", "centre's_charge": 0.34, "centre's_neighbours": [{"atoms": "Ge2–H5", "group": "H₂, which leaves", "length_ang": 3.65, "bond_order": 0, "charge": 0.0}, {"atoms": "Ge2–Si1", "group": "SiH₃", "length_ang": 2.386, "bond_order": 0.97, "charge": 0.45}, {"atoms": "Ge2–Si3", "group": "SiH₃", "length_ang": 2.397, "bond_order": 0.97, "charge": 0.43}, {"atoms": "Ge2–Si4", "group": "SiH₃", "length_ang": 2.39, "bond_order": 0.96, "charge": 0.43}, {"atoms": "Ge2–F6", "group": "F", "length_ang": 2.355, "bond_order": 0.16, "charge": -0.72, "hydrogen_bonds_accepted": 1}, {"atoms": "Ge2–O8", "group": "OH", "length_ang": 1.938, "bond_order": 0.57, "charge": -0.89, "hydrogen_bonds_accepted": 1}], "imaginary_modes_counted_as_real_per_cm": ["24i"]}], "barrier": {"at_25_C_kJ_per_mol": {"ωB97M-V": 164.3, "PBE0-D3(BJ)": 158.1, "r²SCAN-D4": 148.7, "LC-ωPBE-D3(BJ)": 173.3, "ωB97M-V in C-PCM": 163.0}, "range_over_the_methods_kJ_per_mol": 24.6, "that_range_as_percent_of_ωB97M-V's_barrier": 15, "by_ωB97M-V_it_runs": "from the separate reactants to saddle 1", "its_parts_by_ωB97M-V_kJ_per_mol": {"energy_in_a_vacuum": 45.7, "the_continuum": 61.0, "zero_point_energy": 0.0, "thermal_enthalpy": -0.8, "minus_T_times_entropy": 58.4}, "the_same_rise_by_the_structures'_B3LYP-D4_kJ_per_mol": 161.9}, "rates": [{"celsius": 25, "barrier_by_ωB97M-V_kJ_per_mol": 164.3, "log10_of_the_rate_per_second_with_1_mol_per_L_of_etchant_with_its_parts_together": {"ωB97M-V": -16.0, "PBE0-D3(BJ)": -14.9, "r²SCAN-D4": -13.3, "LC-ωPBE-D3(BJ)": -17.6, "ωB97M-V in C-PCM": -15.8}}, {"celsius": 80, "barrier_by_ωB97M-V_kJ_per_mol": 174.8, "log10_of_the_rate_per_second_with_1_mol_per_L_of_etchant_with_its_parts_together": {"ωB97M-V": -13.0, "PBE0-D3(BJ)": -12.1, "r²SCAN-D4": -10.7, "LC-ωPBE-D3(BJ)": -14.3, "ωB97M-V in C-PCM": -12.8}}], "net_reaction": {"about": "That bond's reaction with the neutral reagent, between separate molecules in the continuum with no explicit water, each at 1 mol/L but for water, which is pure. Against eight measured equilibria, ωB97M-V's net reactions are 28 kJ/mol (109%) too favourable for the four in which HF replaces a borate's OH, and 6 (47%) off on average for the rest. Against the NBS tables (Wagman et al., J. Phys. Chem. Ref. Data 11, Suppl. 2, 1982), ωB97M-V in SMD hydrates a lone HF 14 kJ/mol (43%) too weakly, and a water 4 kJ/mol (16%) too strongly, which by itself makes the side with HF too high.", "smiles": "F + [SiH3][GeH]([SiH3])[SiH3] >> [F][Ge]([SiH3])([SiH3])[SiH3] + [H][H]", "free_energy_at_25_C_kJ_per_mol": {"ωB97M-V": -15.0, "PBE0-D3(BJ)": -6.5, "r²SCAN-D4": -20.0, "LC-ωPBE-D3(BJ)": -8.9, "CCSD(T)": -5.6, "ωB97M-V in C-PCM": -17.6}, "energy_without_thermal_terms_by_ωB97M-V_kJ_per_mol": -9.3}, "starts_in_the_search": 10319, "series": ["Ge–H, with H or SiH₃ on the centre, in which what changes is the number of SiH₃ groups on the centre", "Ge–H, with OH or SiH₃ on the centre, in which what changes is the number of SiH₃ groups on the centre", "Ge–H, with F or SiH₃ on the centre, in which what changes is the number of SiH₃ groups on the centre", "Ge–H, with SiH₃ or GeH₃ on the centre, in which what changes is the number of GeH₃ groups on the centre", "M–H with three M′H₃ groups, in which what changes is the elements M and M′", "Ge(SiH₃)₃–H with each etchant"], "structures_ang": {"the separate cluster": ["Si 1.517 1.681 0.146", "Ge -0.335 0.299 -0.470", "Si 0.434 -1.801 -1.315", "Si -1.781 -0.033 1.405", "H 1.044 3.000 0.644", "H 2.298 1.022 1.225", "H 2.415 1.908 -1.017", "H -1.134 1.016 -1.584", "H 1.203 -2.516 -0.263", "H -0.711 -2.656 -1.726", "H 1.320 -1.600 -2.492", "H -2.950 -0.870 1.029", "H -2.279 1.270 1.921", "H -1.041 -0.719 2.496"], "the reactants' complex": ["Si 0.401 -1.756 3.097", "Ge -0.200 -1.172 0.857", "Si -2.576 -1.004 0.650", "Si 0.661 -2.800 -0.670", "H 0.420 0.199 0.520", "F 0.971 3.137 -0.476", "N 1.842 1.106 -1.866", "O -0.778 0.451 -2.759", "O 1.247 2.601 2.065", "O -1.471 2.514 -1.096", "H -0.103 -0.742 4.061", "H 1.878 -1.849 3.238", "H -0.190 -3.074 3.447", "H -3.087 0.161 1.418", "H -2.968 -0.840 -0.774", "H -3.219 -2.237 1.176", "H 2.147 -2.787 -0.667", "H 0.189 -2.525 -2.052", "H 0.198 -4.156 -0.275", "H 2.479 1.380 -2.620", "H 2.301 0.404 -1.278", "H 0.965 0.708 -2.268", "H 1.568 1.956 -1.279", "H -1.147 -0.396 -2.469", "H -1.147 1.125 -2.134", "H 0.984 1.672 2.144", "H 1.142 2.802 1.095", "H -0.553 2.787 -0.807", "H -1.955 2.334 -0.277"], "saddle 1": ["Si -1.654 -0.814 -2.581", "Ge -0.060 -0.373 -0.850", "Si -0.050 1.761 0.236", "Si 1.748 -1.893 -0.462", "H 1.006 0.569 -2.265", "F -1.206 -1.325 0.490", "N 3.266 1.353 -2.001", "O -0.429 -1.274 3.063", "O -3.449 0.087 1.253", "O -2.393 0.493 3.857", "H -2.995 -0.370 -2.120", "H -1.697 -2.277 -2.838", "H -1.313 -0.108 -3.840", "H -0.556 1.653 1.626", "H 1.338 2.288 0.263", "H -0.906 2.706 -0.526", "H 1.251 -3.280 -0.647", "H 2.220 -1.737 0.938", "H 2.883 -1.651 -1.387", "H 3.891 0.863 -2.645", "H 3.610 1.211 -1.047", "H 1.891 0.867 -2.145", "H 3.307 2.354 -2.210", "H -0.666 -1.323 2.107", "H 0.474 -0.924 3.076", "H -2.701 -0.446 0.914", "H -3.173 0.302 2.171", "H -1.625 -0.093 3.645", "H -2.014 1.383 3.926"], "the products' complex": ["Si 1.568 -1.500 0.860", "Ge 0.601 0.664 0.587", "Si 1.220 2.121 2.386", "Si -1.531 1.245 -0.323", "H 0.359 4.150 -0.467", "F -0.869 -0.291 2.160", "N -1.255 -2.374 -1.693", "O 1.749 1.190 -0.884", "O -2.057 -2.231 0.998", "O 0.861 -0.705 -2.599", "H 0.691 -2.613 0.424", "H 1.893 -1.704 2.296", "H 2.838 -1.597 0.089", "H 1.629 1.328 3.576", "H 2.358 3.005 2.012", "H 0.077 2.987 2.781", "H -2.300 2.023 0.682", "H -2.353 0.082 -0.738", "H -1.346 2.110 -1.523", "H -0.965 -3.342 -1.871", "H -1.533 -2.278 -0.681", "H -2.065 -2.161 -2.286", "H -0.468 -1.731 -1.948", "H 1.090 4.252 -0.280", "H 1.563 2.098 -1.168", "H -3.006 -2.040 1.032", "H -1.615 -1.462 1.479", "H 1.617 -1.256 -2.853", "H 1.248 0.030 -2.049"]}, "run_times": ["search by a learned potential (OrbMol-v2) plus a model of solvation (29 atoms): 806 s on 32 vCPUs (Intel Xeon).", "convergence of saddles, with the descents to their ends, by B3LYP-D4 in C-PCM water, in PySCF (29 atoms): 4,410 s on 8 vCPUs (AMD EPYC).", "relaxation of the lowest candidates by B3LYP-D4 in C-PCM water, in PySCF, 2 runs (29 atoms): 627 to 688 s each on 8 vCPUs (AMD EPYC, Intel Xeon).", "vibrations by B3LYP-D4 in C-PCM water, in PySCF, 3 runs (29 atoms): 572 to 1,063 s each on 32 vCPUs (AMD EPYC, Intel Xeon).", "search by a learned potential (OrbMol-v2) plus a model of solvation, 3 runs (14 to 15 atoms): 23 to 397 s each on 16 vCPUs (AMD EPYC).", "relaxation of the lowest candidates by B3LYP-D4 in C-PCM water, in PySCF, 5 runs (2 to 15 atoms): 12 to 152 s each on 4 vCPUs (AMD EPYC).", "vibrations by B3LYP-D4 in C-PCM water, in PySCF, 2 runs (14 atoms): 105 to 138 s each on 16 vCPUs (AMD EPYC).", "vibrations by B3LYP-D4 in C-PCM water, in PySCF, 3 runs (2 to 15 atoms): 4 to 250 s each on 4 vCPUs (AMD EPYC).", "search by a learned potential (OrbMol-v2) plus a model of solvation, 2 runs (2 atoms): 11 to 13 s each on 4 vCPUs (AMD EPYC).", "def2-TZVPD single points in PySCF, in four functionals in SMD water, and in ωB97M-V also in C-PCM and a vacuum, 8 runs (2 to 29 atoms): 5 to 1,835 s each on 4 vCPUs (AMD EPYC)."]}